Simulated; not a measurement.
{"formula": "K4BaV2S8", "space_group": "Ibam", "property": "Bader charges", "method": {"name": "r²SCAN+rVV10, with Bader's analysis of the density", "program": "our DFT code", "known_error": "In our tests on over 100 crystals, our DFT code's and VASP's mean charges of an element differed by 0.01 e in the median, and by about 0.3 e at most, in perchlorates, where our DFT code's match a calculation with all the electrons."}, "notes": ["Sites are numbered by element in the order of the structure's list, and are given only where an element's atoms differ by 0.05 e or more.", "A Bader charge is not an oxidation state: in a salt it's usually smaller, and in an alloy it also counts how the atoms share the space.", "Our own script averages the atoms' charges, and gives any maximum of the density on a bond between two like atoms of a non-metal or metalloid to those atoms.", "The remaining notes are on the crystal's structure and ground state.", "The gap in r²SCAN+rVV10 is typically 20 to 30% too narrow, by our tests."], "structure": {"cell": {"a": 8.92, "b": 18.244, "c": 9.875}, "sites": [["K", "8g", 0, 0.2497, 0.25], ["K", "8j", 0.1261, 0.4245, 0], ["Ba", "4a", 0, 0, 0.25], ["V", "8j", 0.21, 0.135, 0], ["S", "8j", 0.025, 0.8919, 0], ["S", "8j", 0.2329, 0.2512, 0], ["S", "16k", 0.1899, 0.4113, 0.3224]], "relaxed_in": "r²SCAN+rVV10", "starting_structure": "a measured one from the Crystallography Open Database"}, "values": {"mean_charges_e": {"K": 0.84, "Ba": 1.49, "V": 1.6, "S": -1.01}, "charges_of_unlike_sites_e": {"S1": -1.03, "S2": -0.97, "S3": -1.01}, "mean_basin_volumes_Å3": {"K": 21.5, "Ba": 26.1, "V": 9.6, "S": 33.8}}, "ground_state": {"method": "r²SCAN+rVV10", "program": "our DFT code", "energy_above_hull_meV_per_atom": 0, "magnetic_order": "none"}, "run_times": {"this_property": ["Our DFT code, r²SCAN+rVV10 single point with Bader charges (30 atoms, 48 k-points): 36 s on 16 vCPUs (AMD EPYC)."]}}